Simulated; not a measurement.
{"formula": "Ba4AgSn3O12", "space_group": "Im-3m", "property": "Mössbauer parameters", "of": {"nucleus": "119Sn"}, "method": {"name": "r²SCAN", "program": "dft", "known_error": "In our tests its isomer shifts missed 27 measured ones by 0.12 mm/s on average, and its splittings were typically a quarter off, and too large for tin(II)."}, "notes": ["The parameters are for atoms at rest. Velocities are for the γ ray of 23.87 keV. The splitting has the sign of eQVzz, for the excited level's tabulated quadrupole moment Q of −132 mb (Stone, IAEA, INDC(NDS)-0833, 2021).", "The hyperfine field rests on the calculated magnetic order, leaves out its orbital and dipolar parts, and isn't given as a value. At Sb in Pd₂MnSb it was 15% too large (Phys. Rev. C 13, OSTI 7362589).", "The isomer shift is against CaSnO₃ or SnO₂, from the density at the nucleus by a straight line that is fitted to the measured shifts of 27 sites. How well it ranks similar crystals hasn't been tested.", "Spin–orbit coupling is left out, which can move the gradients at and beside Sn. In our tests it moved some heavy elements' by next to nothing, and Bi's in Bi₂Se₃ by over half.", "The gradients are those of the magnetic state, whose order, uneven filling of the orbitals or slight distortion can give a site a gradient or an asymmetry that the structure's symmetry forbids.", "Where the asymmetry is near 1, the signs and Vzz's axis say little.", "A range runs over a site's atoms, which the magnetic state makes differ.", "The remaining notes are on the crystal's structure and ground state.", "Without a U, r²SCAN can turn an insulating oxide or halide with moments into a metal.", "r²SCAN can give a metal moments that are too large, or that the real one lacks, and can choose the wrong order."], "caution": "The crystal's structure or ground state is in some doubt; see the notes after the results.", "structure": {"cell": {"a": 8.275}, "sites": [["Ag", "2a", 0, 0, 0], ["Ba", "8c", 0.25, 0.25, 0.25], ["Sn", "6b", 0, 0.5, 0.5], ["O", "12d", 0.25, 0, 0.5], ["O", "12e", 0.2534, 0, 0]], "relaxed_in": "r²SCAN", "starting_structure": "a calculated one from the Alexandria database"}, "values": {"sites": {"Sn": {"isomer_shift_mm_per_s": {"from": 0.12, "to": 0.14}, "quadrupole_splitting_mm_per_s": {"from": -0.58, "to": -0.52}, "Vzz_1e21_V_per_m2": 6.19, "asymmetry": {"from": 0.0, "to": 0.97}, "Vzz_axis": "along ⟨100⟩ (towards a neighbouring O)", "contact_hyperfine_field_T": null}}}, "ground_state": {"method": "r²SCAN", "program": "dft", "energy_above_hull_meV_per_atom": 84, "magnetic_order": "antiferromagnetic"}, "notes_on_the_results": {"notes": ["At Sn the calculation gives a contact hyperfine field of size 6.7 to 10.4 T.", "By Löwdin's projections, Sn's valence shell holds 0.76 s and 1.50 p electrons, of which the p orbital along the axis of Vzz holds 0.49 electrons, and the two across it 0.51 each on average. These counts move charge from anions to cations, so they compare only between sites with like neighbours, and to about 0.03 electron. In our tests an imbalance of under 0.2 electron followed the gradient poorly. In a few test crystals an s electron was worth about +3.6 mm/s of shift, and a p electron −0.4.", "The remaining notes are on the crystal's structure and ground state.", "A distortion to a lower symmetry strains the crystal by up to 0.9% and shifts atoms by up to 0.05 Å, which is averaged out in the structure that is given."]}, "run_times": {"this_property": ["r²SCAN single point with electric field gradients, 2 runs (40 atoms, spin-polarised): 31 s (200 k-points) and 33 s (5×5×5 k-mesh) on 16 vCPUs.", "r²SCAN single point (40 atoms, 150 k-points, spin-polarised): 57 s on 16 vCPUs (Intel Xeon).", "Together these used 32 vCPU-minutes."]}}